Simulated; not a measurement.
{"formula": "CmP5", "space_group": "P2_1/m", "property": "refractive index and optical absorption", "method": {"name": "r²SCAN by independent particles, moved to HSE06's gap, without excitons, local fields, phonons or spin–orbit coupling", "program": "dft", "known_error": "We have no test on magnets, and in our tests on 54 other crystals with direct gaps over 1.2 eV, it missed the refractive index measured below the gap by 3% on average."}, "notes": ["In a magnet one shift for all transitions is crude, and those within an ion's own shell, which colour many such crystals, are missing. If p, d or f levels of Cm form a band edge, spin–orbit coupling mixes them, which can brighten a weak or forbidden transition, though not one that parity forbids, and can shrink the spread between polarisations. r²SCAN misplaces the f levels of Cm, so the transitions from or to them are unreliable.", "The onsets share the error of HSE06's gap. We have no test on such magnets, and in our tests on four magnetic dioxides of actinides HSE06 missed the measured gap by 0.3 eV on average.", "The remaining notes are on the crystal's structure and ground state.", "Nearly all the compounds of Cm from which the hull is built are copies of like elements' compounds, so a missing competing phase is likelier than usual.", "r²SCAN can choose the wrong magnetic order, or give one to a crystal that really has none."], "caution": "Some of these results are doubtful; see the notes after them.", "values": {"refractive_index_at_long_wavelengths": 3.45, "electronic_permittivity": 11.9, "refractive_index_at_589_nm": 3.86, "refractive_index_at_589_nm_by_polarisation": {"along c": 3.66, "perpendicular to the bc plane": 3.96, "along b": 3.96}, "birefringence_at_long_wavelengths": 0.133, "birefringence_at_589_nm": 0.307, "abbe_number": null, "onset_of_direct_absorption_at_1_per_μm_eV": 1.27, "onset_above_band_gap_eV": 0.67, "onset_of_direct_absorption_at_10_per_μm_eV": 2.02, "direct_absorption_at_589_nm_per_μm": 12, "efficiency_of_an_ideal_solar_cell_0.5_μm_thick_by_direct_absorption_percent": 14.7}, "structure": {"cell": {"a": 5.006, "b": 9.5, "c": 5.415, "beta": 102.45}, "sites": [["Cm", "2e", 0.0088, 0.25, 0.3508], ["P", "2e", 0.287, 0.25, 0.901], ["P", "4f", 0.2913, 0.5307, 0.402], ["P", "4f", 0.3843, 0.591, 0.0452]], "relaxed_in": "r²SCAN", "starting_structure": "a guess, made by putting other elements into another crystal's structure, with its cell estimated from like compounds, by learned potentials and a fit to DFT's volumes"}, "ground_state": {"method": "r²SCAN", "program": "dft", "energy_above_hull_meV_per_atom": 0, "magnetic_order": "antiferromagnetic"}, "notes_on_the_results": {"notes": ["Every transition is moved up by 0.25 eV, which makes the least direct gap 0.60 eV, as in HSE06. That is also its band gap.", "The transition across r²SCAN's least direct gap is forbidden or nearly so: its Kane energy 2|p|²/m is under 0.01 eV. The first transition at that point whose mean Kane energy is 1 eV or more lies 1.96 eV higher.", "Direct absorption that is under 1 per μm, but can still matter in a thick piece, begins at the least direct gap of 0.60 eV.", "Some polarisation reaches 1 per μm at 0.67 eV, but from 1.08 to 1.26 eV none does, and only at 1.42 eV do they all. The first polarisation lies perpendicular to the bc plane and the last at 30° from a, 15° apart. In between, the strongest absorption falls back to 0.84 per μm, at 1.24 eV.", "Up to 8 eV, the mean ε₂, smoothed by 0.1 eV, has peaks of 0.67 at 0.8 eV and 15 at 4.9 eV.", "Light of 589 nm lies above the direct gap, so the index there is the real part of a complex one, which we haven't tested and which can change fast with the wavelength. The mean index rises by 0.0395 from 656 to 486 nm, for an Abbe number of 72.3, which doesn't count, since the crystal absorbs at or near those wavelengths.", "Sunlight (AM1.5G) offers 62.1 mA/cm² above the band gap of 0.60 eV, of which a film 500 nm thick on a mirror, with no reflection at its front, absorbs 48.8. With only the radiative loss of a perfect absorber with that gap, a film's efficiency would be 14.7%.", "A weaker band lies below the main absorption, and the onset at 1 per μm may be either's.", "The remaining notes are on the crystal's structure and ground state.", "In r²SCAN, a gap as narrow as this crystal's is often half the real one, or less."]}, "run_times": {"this_property": ["HSE06 single point with band energies (24 atoms, 16 k-points, bands at 3 k-points, spin-polarised): 9.0 min on 16 vCPUs (Intel Xeon).", "HSE06 single point with band energies (24 atoms, 16 k-points, bands at 3 k-points, spin-polarised): 5.8 min on 32 vCPUs (Intel Xeon).", "PBEsol+U single point, 2 runs (24 atoms, 6 k-points, spin-polarised): 12 to 21 s each on 4 vCPUs (Intel Xeon).", "PBEsol+U search for the lowest filling of the orbitals (24 atoms, 6 k-points, spin-polarised, light settings): 13 s on 4 vCPUs (Intel Xeon).", "r²SCAN single point with independent-particle optics, 2 runs (24 atoms, 90 k-points, spin-polarised): 73 s (1 k-point for the optics, 78 empty bands) and 43 min (144 empty bands, k·p interpolation between the k-points) on 16 vCPUs (Intel Xeon).", "Together these used 17 vCPU-hours."]}}